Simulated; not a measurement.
{"formula": "Hf2Mn", "space_group": "P-3m1", "property": "Bader charges", "method": {"name": "r²SCAN, with Bader's analysis of the density", "program": "our DFT code", "known_error": "In our tests on over 100 crystals, our DFT code's and VASP's mean charges of an element differed by 0.01 e in the median, and by about 0.3 e at most, in perchlorates, where our DFT code's match a calculation with all the electrons."}, "notes": ["A Bader charge is not an oxidation state: in a salt it's usually smaller, and in an alloy it also counts how the atoms share the space.", "Our own script averages the atoms' charges, and gives any maximum of the density on a bond between two like atoms of a non-metal or metalloid to those atoms.", "Electrons between the atoms, as in an electride, count as an atom's unless the density has a maximum there.", "The values leave out spin–orbit coupling.", "The remaining notes are on the crystal's structure and ground state.", "r²SCAN can give a metal moments that are too large, or that the real one lacks, and can choose the wrong order.", "r²SCAN's large moments on Mn made several metals' volumes over 5% too large in our tests."], "caution": "The crystal's structure or ground state is in some doubt; see the notes after the results.", "structure": {"cell": {"a": 4.702, "c": 3.043}, "sites": [["Hf", "2d", "1/3", "2/3", 0.27], ["Mn", "1a", 0, 0, 0]], "relaxed_in": "r²SCAN", "starting_structure": "a guess, made by putting other elements into a known structure and scaling its cell"}, "values": {"mean_charges_e": {"Hf": 0.45, "Mn": -0.91}, "mean_basin_volumes_Å3": {"Hf": 19.1, "Mn": 20.1}}, "ground_state": {"method": "r²SCAN", "program": "our DFT code", "energy_above_hull_meV_per_atom": 182, "magnetic_order": "antiferromagnetic"}, "notes_on_the_results": {"notes": ["The remaining notes are on the crystal's structure and ground state.", "Another structure of this formula, one from the Materials Project in space group Fd-3m, lies 145 meV per atom below the crystal."]}, "run_times": {"this_property": ["Our DFT code, r²SCAN single point with Bader charges (6 atoms, 864 k-points, spin-polarised): 1.7 min on 4 vCPUs (Intel Xeon)."]}}